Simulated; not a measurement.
{"formula": "Ni12RhGe3", "space_group": "P4/mmm", "property": "Bader charges", "method": {"name": "r²SCAN, with Bader's analysis of the density", "program": "our DFT code", "known_error": "In our tests on over 100 crystals, our DFT code's and VASP's mean charges of an element differed by 0.01 e in the median, and by about 0.3 e at most, in perchlorates, where our DFT code's match a calculation with all the electrons."}, "notes": ["Sites are numbered by element in the order of the structure's list, and are given only where an element's atoms differ by 0.05 e or more.", "A Bader charge is not an oxidation state: in a salt it's usually smaller, and in an alloy it also counts how the atoms share the space.", "Our own script averages the atoms' charges, and gives any maximum of the density on a bond between two like atoms of a non-metal or metalloid to those atoms.", "Electrons between the atoms, as in an electride, count as an atom's unless the density has a maximum there.", "The remaining notes are on the crystal's structure and ground state.", "r²SCAN can give a metal moments that are too large, or that the real one lacks, and can choose the wrong order."], "caution": "The crystal's structure or ground state is in some doubt; see the notes after the results.", "structure": {"cell": {"a": 3.553, "c": 14.166}, "sites": [["Ni", "1a", 0, 0, 0], ["Ni", "1b", 0, 0, 0.5], ["Ni", "2g", 0, 0, 0.2522], ["Ni", "4i", 0, 0.5, 0.1272], ["Ni", "4i", 0, 0.5, 0.3759], ["Rh", "1c", 0.5, 0.5, 0], ["Ge", "1d", 0.5, 0.5, 0.5], ["Ge", "2h", 0.5, 0.5, 0.2524]], "relaxed_in": "r²SCAN", "starting_structure": "a calculated one from the Alexandria database"}, "values": {"mean_charges_e": {"Ni": -0.02, "Rh": -0.29, "Ge": 0.19}, "charges_of_unlike_sites_e": {"Ni1": 0.11, "Ni2": -0.07, "Ni3": -0.06, "Ni4": 0.02, "Ni5": -0.07}, "mean_basin_volumes_Å3": {"Ni": 10.6, "Rh": 14.2, "Ge": 12.5}}, "ground_state": {"method": "r²SCAN", "program": "our DFT code", "energy_above_hull_meV_per_atom": 48, "magnetic_order": "ferromagnetic", "kind_of_order_is_decided_in_this_method": false}, "notes_on_the_results": {"notes": ["The remaining notes are on the crystal's structure and ground state.", "The magnetic order is undecided, since the lowest states are too close to rank with confidence.", "The ground state leaves out spin–orbit coupling, which is strong on Rh, and can change or remove the moments, and with them the order and any gap."]}, "run_times": {"this_property": ["Our DFT code, r²SCAN single point with Bader charges (16 atoms, 1,352 k-points, spin-polarised): 3.9 min on 16 vCPUs (Intel Xeon)."]}}